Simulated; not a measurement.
{"formula": "La2Ti2O7", "space_group": "C2/m", "property": "Seebeck coefficient against doping and temperature", "of": {"carriers": "holes"}, "method": {"name": "Boltzmann equation at a constant relaxation time, on HSE06's bands with spin–orbit coupling, as our own script fitted them to its levels and r²SCAN's", "program": "The DFT code and BoltzTraP2 26.3.1", "known_error": "In our only tests with gaps over 1 eV in r²SCAN, on three oxides and TiCoSb, whose gaps reach 2.2 eV, it fell short of all 14 measured coefficients, typically by a third."}, "notes": ["BoltzTraP2 interpolated the bands from 240 k-points that symmetry leaves distinct, and misses further points near the edges by about 1 meV.", "Each mass is that of one parabolic band with as many holes and the same conductivity or Seebeck coefficient.", "The values without an axis are for grains of all orientations side by side. In so low a symmetry the axes are the conductivity's principal ones, which are found anew at each doping and temperature.", "While one sign of carrier conducts, the coefficient depends on how the relaxation time changes with energy, and not on its length. The second set of values has scattering in proportion to the density of states, which in doped crystals missed measurements by more, nearly always falling short, and sometimes had the wrong sign.", "Doping only moves the Fermi level in the static crystal's bands, which is crude at 10²¹ per cm³. Phonon drag and polarons are left out, and whether the crystal can be so doped or so heated isn't calculated.", "The remaining notes are on the crystal's structure and ground state.", "In a wide-gap oxide of Ti, V, Nb, Ta, Mo or W, the gap in r²SCAN is typically 0 to 15% below the measured edge of absorption, by our tests."], "caution": "Some of these results are doubtful; see the notes after them.", "structure": {"cell": {"a": 7.484, "b": 9.592, "c": 5.157, "beta": 101.18}, "sites": [["La", "4g", 0, 0.3005, 0], ["Ti", "4i", 0.2292, 0, 0.418], ["O", "2c", 0, 0, 0.5], ["O", "4i", 0.3955, 0, 0.725], ["O", "8j", 0.2437, 0.1552, 0.2221]], "relaxed_in": "r²SCAN", "starting_structure": "a calculated one from the Alexandria database"}, "values": {"net_doping_per_cm3": [1e+18, 1e+19, 1e+20, 1e+21], "seebeck_coefficient_microvolt_per_K": {"300 K": [676, 479, 290, 130], "600 K": [788, 590, 393, 204], "900 K": [840, 642, 444, 250]}, "seebeck_coefficient_with_scattering_by_density_of_states_microvolt_per_K": {"300 K": [546, 349, 166, 43], "600 K": [687, 489, 293, 116], "900 K": [761, 563, 365, 176]}, "seebeck_coefficient_by_axis_microvolt_per_K": {"best conducting": {"300 K": [674, 477, 289, 129], "600 K": [784, 586, 389, 199], "900 K": [833, 634, 436, 241]}, "second": {"300 K": [705, 507, 313, 135], "600 K": [796, 598, 400, 209], "900 K": [844, 646, 447, 252]}, "third": {"300 K": [644, 446, 260, 121], "600 K": [788, 590, 394, 213], "900 K": [856, 658, 461, 269]}}, "conductivity_over_relaxation_time_1e18_per_ohm_m_s": {"300 K": [0.012, 0.12, 1.2, 9.3], "600 K": [0.007, 0.07, 0.69, 6.1], "900 K": [0.0048, 0.048, 0.48, 4.4]}, "conductivity_over_relaxation_time_by_axis_1e18_per_ohm_m_s": {"best conducting": {"300 K": [0.02, 0.19, 1.9, 15], "600 K": [0.011, 0.11, 1.1, 9.6], "900 K": [0.0073, 0.073, 0.73, 6.7]}, "second": {"300 K": [0.0098, 0.098, 0.97, 8.5], "600 K": [0.0064, 0.064, 0.63, 5.6], "900 K": [0.0045, 0.045, 0.45, 4.2]}, "third": {"300 K": [0.0073, 0.073, 0.67, 4.3], "600 K": [0.0036, 0.036, 0.36, 3.1], "900 K": [0.0026, 0.026, 0.26, 2.4]}}, "fermi_level_below_the_valence_band_top_eV": {"300 K": [-0.13, -0.07, 0.0, 0.07], "600 K": [-0.34, -0.23, -0.11, 0.02], "900 K": [-0.59, -0.41, -0.23, -0.04]}, "conductivity_mass_in_electron_masses": {"300 K": [2.3, 2.3, 2.4, 3.0], "600 K": [4.0, 4.0, 4.1, 4.6], "900 K": [5.9, 5.9, 5.9, 6.4]}, "seebeck_mass_in_electron_masses": {"300 K": [4.1, 4.1, 4.4, 5.0], "600 K": [4.9, 4.9, 4.9, 5.0], "900 K": [4.9, 4.9, 4.9, 4.9]}, "highest_power_factor_over_relaxation_time_1e10_W_per_m_K2_s": {"300 K": 16, "600 K": 25, "900 K": 28}, "doping_at_that_power_factor_per_cm3": {"300 K": 7e+20, "600 K": 1e+21, "900 K": 1e+21}, "seebeck_coefficient_at_that_power_factor_microvolt_per_K": {"300 K": 154, "600 K": 204, "900 K": 250}, "gap_of_these_bands_eV": 5.75}, "ground_state": {"method": "r²SCAN", "program": "dft", "energy_above_hull_meV_per_atom": 88, "magnetic_order": "none"}, "notes_on_the_results": {"notes": ["The bands are r²SCAN's, corrected by a fit to HSE06's own levels at 70 k-points. Near the edges the fit misses a point that is left out of it by about 6 meV, on average.", "The bands have a gap of 5.75 eV, against a gap of 4.57 eV in r²SCAN with spin–orbit coupling. HSE06 places f bands only roughly, so these results would be unreliable if the narrow f bands of La lay near a band edge, which this calculation doesn't tell.", "Within 0.3 eV of their top, the valence bands have maxima at the zone-boundary point k = (0, 1, 0.5) (one valley), at a point near k = (0, 0.47, 0) (2 valleys, 0.04 eV lower), at a point near k = (0.37, 0, −0.11) (2 valleys, 0.12 eV lower), at a point near k = (0.23, 0, 0) (2 valleys, 0.17 eV lower) and further off at other points. Here k is in the reciprocal axes of the conventional cell. Valleys with a barrier of under 15 meV between them count as one.", "The highest power factor is sought among the dopings of 10¹⁷ to 10²¹ per cm³ that give the coefficient the carriers' own sign, and leave the Fermi level within 0.5 eV of the gap. At 600 and 900 K it is still rising at one of those limits.", "The remaining notes are on the crystal's structure and ground state.", "The crystal lies 88 meV per atom above another structure of this formula, a measured one (COD 1001022) in space group P2_1."]}, "run_times": {"this_property": ["r²SCAN+SOC single point with band energies, 5 runs (11 atoms, 48 k-points): from 7 s (bands at 11 k-points) to 39 s (bands at 73 k-points) on 16 vCPUs, summing to 1.9 min.", "Gaussian-process model of a hybrid's correction to the bands, 4 runs: 2 to 4 s each on 4 vCPUs (Intel Xeon), summing to 12 s.", "HSE06+SOC single point with band energies, 3 runs (11 atoms, 24 k-points, light settings): from 2.6 min (bands at 18 k-points) to 3.9 min (bands at 23 k-points) on 16 vCPUs (Intel Xeon), summing to 9.8 min.", "BoltzTraP2, band interpolation and Boltzmann transport (11 atoms, 16 bands, 240 irreducible k-points): 7 s on 4 vCPUs (Intel Xeon).", "BoltzTraP2, band interpolation and search for valleys (11 atoms, 16 bands, 240 irreducible k-points): 2 s on 4 vCPUs (Intel Xeon).", "Together these used 3.1 vCPU-hours."]}}